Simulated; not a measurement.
{"formula": "HfTi3Bi2", "space_group": "C2/m", "property": "relaxed structure and formation energy", "method": {"name": "r²SCAN", "program": "dft", "known_error": "On compounds other than oxides and halides in our tests, it missed measured formation enthalpies by 0.06 eV per atom and volumes by 1.6% on average. Its competing phases and elements may have used any of our builds. Put on one zero, their energies agreed within 0.13 meV per atom in nine of ten, but about one magnetic run in fifty ended in another state."}, "notes": ["A learned potential took the relaxation's first steps, and DFT finished it. No distortion of lower symmetry was looked for, except any that an order of spins or orbitals brings, so the crystal may be unstable against one.", "The values with spin–orbit coupling rest on a further run, with no atom moved and the spins started along c. All the others leave it out. In our tests on four compounds of Pb, formation energies lay 0.12 eV per atom below measured enthalpies on average without the coupling, and 0.03 below with it.", "The hull is built from a list of measured and predicted phases of these elements, in the same method. Most of those were relaxed by a learned potential and then loosely by DFT, which in a few left the potential's cell as it was.", "In our tests the cohesive energies of 22 transition metals missed by 0.4 eV per atom on average, and a compound carries its elements' errors in proportion.", "Without spin–orbit coupling, which lowers free atoms of Tl, Pb, Bi and Po, the cohesive energy is too high.", "The states at the Fermi level are averaged over about 0.1 eV.", "A label such as Ti1 counts that element's sites, in the structure's order.", "The formation energy is relative to hcp Hf, ω-Ti (lower in r²SCAN than its usual form) and rhombohedral Bi.", "Our list of phases has no other structure of this formula, so none was compared.", "r²SCAN can give a metal moments that are too large, or that the real one lacks, and can choose the wrong order."], "caution": "Some of these results are doubtful; see the notes after them.", "values": {"formation_energy_eV_per_atom": -0.136, "energy_above_hull_meV_per_atom": 103, "cohesive_energy_eV_per_atom": 4.3, "band_gap_eV": 0.0, "states_at_fermi_level_per_eV_per_atom": 0.52, "unenhanced_sommerfeld_coefficient_mJ_per_K2_per_mol_of_atoms": 1.22, "density_g_per_cm3": 8.79, "volume_Å3_per_atom": 23.3, "magnetic_order": "antiferromagnetic", "kind_of_order_is_decided_in_this_method": true, "net_moment_μB_per_formula_unit": 0.0, "formation_energy_with_spin_orbit_eV_per_atom": -0.109, "band_gap_with_spin_orbit_eV": 0.0, "states_at_fermi_level_with_spin_orbit_per_eV_per_atom": 0.52, "dimensions_of_bonding": 3, "is_polar": false, "nearest_neighbours_Å": {"Ti–Ti": 2.79, "Ti–Bi": 2.91, "Hf–Bi": 3.01}, "neighbours": {"Hf": "6 Bi (2 at 3.01, 2 at 3.08 and 2 at 3.09 Å), 4 Ti (2 at 3.06, 1 at 3.41 and 1 at 3.50 Å) and 3 Hf (1 at 3.28 and 2 at 3.79 Å)", "Ti1": "7 Ti at 2.79 to 3.07 Å, 3 Bi (2 at 2.91 and 1 at 2.95 Å) and 1 Hf at 3.41 Å", "Ti2": "5 Ti (2 at 2.91, 2 at 2.94 and 1 at 3.22 Å), 4 Bi (2 at 2.95, 1 at 3.02 and 1 at 3.12 Å) and 3 Hf (2 at 3.06 and 1 at 3.50 Å)", "Ti3": "6 Ti (2 at 2.79, 3 at 2.87 and 1 at 3.22 Å) and 3 Bi (2 at 2.92 and 1 at 2.97 Å)", "Bi1": "6 Ti (2 at 2.92, 3 at 2.95 and 1 at 3.02 Å) and 2 Hf at 3.01 Å", "Bi2": "4 Ti (2 at 2.91, 1 at 2.97 and 1 at 3.12 Å) and 4 Hf (2 at 3.08 and 2 at 3.09 Å)"}, "shortest_distances_of_other_pairs_Å": {"Bi–Bi": 3.6}, "lowest_mixture_of_other_formulas": [{"formula": "Ti2Bi", "space_group": "I4/mmm", "share_of_atoms": 0.75, "formation_energy_eV_per_atom": -0.248, "structure_is_from": "the Materials Project"}, {"formula": "Hf2Bi", "space_group": "C2/m", "share_of_atoms": 0.25, "formation_energy_eV_per_atom": -0.212, "structure_is_from": "the Materials Project"}], "energy_above_that_mixture_meV_per_atom": 103}, "structure": {"cell": {"a": 17.196, "b": 3.788, "c": 10.176, "beta": 122.48}, "sites": [["Hf", "4i", 0.1096, 0, 0.059], ["Ti", "4i", 0.0428, 0, 0.6769], ["Ti", "4i", 0.3244, 0, 0.0973], ["Ti", "4i", 0.4075, 0, 0.4663], ["Bi", "4i", 0.2329, 0, 0.7475], ["Bi", "4i", 0.4691, 0, 0.8007]], "relaxed_in": "r²SCAN", "before_relaxation": {"source": "a calculated one from the Alexandria database", "space_group": "C2/m", "cell": {"a": 17.213, "b": 3.812, "c": 10.163, "beta": 122.66}, "sites": [["Hf", "4i", 0.1105, 0, 0.0534], ["Ti", "4i", 0.0401, 0, 0.6744], ["Ti", "4i", 0.3244, 0, 0.0982], ["Ti", "4i", 0.4101, 0, 0.4654], ["Bi", "4i", 0.232, 0, 0.7435], ["Bi", "4i", 0.4646, 0, 0.7963]]}}, "notes_on_the_results": {"notes": ["In its magnetic order, a distortion strains the crystal by up to 0.3% and shifts atoms by up to 0.06 Å, which is averaged out in the structure that is given."]}, "run_times": {"relaxation_and_ground_state": ["The learned potential PET-MAD, first guess at the structure, which DFT may not use (12 atoms): 15 s on 4 vCPUs (AMD EPYC).", "r²SCAN single point, 3 runs (12 atoms): from 22 s (120 k-points, light settings) to 45 s (40 k-points, spin-polarised) on 4 vCPUs (Intel Xeon), summing to 1.8 min.", "r²SCAN single point, 34 runs (spin-polarised): from 9 s (12 atoms, 120 k-points, light settings) to 5.5 min (24 atoms, 72 k-points, light settings) on 16 vCPUs, summing to 33 min.", "r²SCAN relaxation, 6 runs (spin-polarised): from 24 s (12 atoms, 144 k-points, 6 steps) to 2.0 min (24 atoms, 80 k-points, 6 steps) on 16 vCPUs (AMD EPYC), summing to 6.8 min.", "r²SCAN single point with band energies (24 atoms, 240 k-points, bands at 238 k-points, spin-polarised): 4.2 min on 16 vCPUs (Intel Xeon).", "r²SCAN single point with density of states (24 atoms, 36 k-points, 288-point k-mesh for the density of states, spin-polarised): 61 s on 16 vCPUs (AMD EPYC).", "r²SCAN+SOC single point with density of states (24 atoms, 36 k-points, 288-point k-mesh for the density of states): 5.0 min on 16 vCPUs (AMD EPYC).", "Together these used 14 vCPU-hours."]}}